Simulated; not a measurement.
{"material": "amorphous In₅₇Hf₂₄Zn₁₂Ga₇ oxide", "nominal_atomic_percent": {"Ga": 2.73, "Hf": 9.38, "In": 22.27, "O": 60.94, "Zn": 4.69}, "how_its_cells_were_made": "The learned potential PET-MAD-S 1.6 cooled 6 melts of about 101 atoms (starting temperature 3900 to 4400 K) at 85 to 97 K/ps, with its pressure corrected to DFT's, to 45% of their starting temperature, and then to 300 K in a few ps. VASP, in r²SCAN+rVV10 without spin, then relaxed each glass's atoms and volume at 0 K. Springs kept the hot anions from pairing. So fast a quench leaves more disorder than a real glass has, and the composition may really crystallise or unmix.", "cell": "Number 4 of 6. One cell's values scatter about the glass's.", "atoms_in_the_cell": {"Ga": 3, "Hf": 9, "In": 23, "O": 62, "Zn": 5}, "structure": {"method": "A learned potential's quench, last relaxed in r²SCAN+rVV10 by our DFT code.", "cubic_cell_side_angstrom": 10.902, "positions_angstrom": {"Ga": [[7.92, 10.16, 7.95], [1.04, 10.18, 2.41], [8.46, 0.02, 1.5]], "Hf": [[3.94, 8.63, 2.61], [0.56, 10.0, 7.19], [10.6, 2.25, 1.81], [10.45, 4.85, 10.56], [6.81, 7.61, 2.89], [4.57, 6.4, 5.04], [4.94, 4.63, 2.3], [9.82, 8.1, 1.67], [7.17, 2.59, 3.61]], "In": [[0.01, 10.32, 10.17], [9.79, 5.41, 3.49], [8.61, 2.1, 9.88], [5.66, 8.06, 7.95], [6.18, 9.61, 0.06], [3.89, 1.03, 2.65], [9.12, 8.2, 5.49], [1.83, 4.16, 3.88], [1.75, 0.97, 5.11], [3.44, 5.53, 7.79], [9.21, 2.32, 6.62], [7.63, 5.34, 5.85], [4.34, 3.01, 5.78], [6.62, 4.89, 8.58], [1.52, 7.23, 5.38], [1.15, 2.67, 8.18], [7.42, 4.54, 0.65], [5.38, 1.93, 10.89], [3.91, 0.4, 7.72], [2.74, 4.06, 0.14], [8.78, 7.45, 9.06], [3.09, 9.93, 10.51], [6.35, 10.68, 5.07]], "O": [[5.77, 1.09, 3.53], [0.7, 1.02, 3.17], [3.84, 1.07, 9.69], [2.83, 4.95, 2.18], [2.41, 10.32, 6.51], [6.39, 3.09, 1.76], [2.65, 2.06, 6.83], [7.36, 9.0, 9.34], [3.1, 7.96, 0.78], [7.07, 0.62, 0.21], [7.86, 9.12, 1.55], [3.15, 7.74, 4.31], [7.36, 6.74, 7.59], [3.88, 2.61, 1.31], [8.84, 7.35, 3.35], [0.25, 8.81, 5.52], [2.74, 10.26, 3.3], [5.58, 9.1, 3.66], [4.15, 7.35, 6.71], [9.95, 8.5, 10.59], [1.42, 5.86, 10.71], [4.64, 9.47, 9.2], [4.76, 6.6, 2.99], [9.46, 9.1, 7.59], [10.67, 0.61, 5.89], [10.22, 3.32, 9.16], [4.98, 6.36, 9.09], [9.61, 6.21, 5.75], [3.14, 4.95, 5.37], [5.49, 3.91, 4.17], [7.93, 1.51, 5.19], [1.39, 9.08, 8.98], [5.15, 1.13, 6.27], [6.5, 9.69, 6.9], [8.7, 1.49, 2.65], [0.85, 6.02, 3.85], [0.52, 0.66, 8.54], [10.02, 10.06, 2.41], [8.45, 0.97, 8.15], [5.22, 4.66, 6.9], [10.0, 6.02, 1.35], [8.01, 3.92, 7.26], [6.57, 6.83, 4.88], [8.2, 9.76, 4.62], [1.55, 6.39, 7.31], [6.75, 3.18, 9.87], [2.98, 2.35, 4.12], [4.8, 4.88, 0.3], [4.47, 10.4, 1.23], [9.73, 0.81, 0.26], [9.19, 3.44, 0.72], [1.49, 10.73, 0.66], [8.28, 4.18, 4.2], [8.19, 5.62, 10.03], [5.64, 7.95, 1.16], [6.85, 5.69, 2.2], [10.41, 6.14, 8.89], [2.62, 3.98, 8.95], [10.84, 3.56, 3.23], [0.83, 8.28, 2.23], [0.84, 3.29, 0.52], [0.08, 3.48, 6.48]], "Zn": [[4.53, 6.81, 0.01], [1.17, 7.17, 9.21], [1.75, 6.62, 1.67], [9.5, 0.27, 4.26], [10.67, 5.26, 7.15]]}}, "density": {"method": "The volume that VASP's r²SCAN+rVV10 gave after the learned potential's quench.", "known_error": "It was 4% from the measured density (root mean square) in 45 oxide glasses and dense films.", "g_per_cm3": 7.4}, "thermal_conductivity": {"method": "Calculated by the harmonic theory of Allen and Feldman, in r²SCAN+rVV10 without spin, by our plane-wave PAW DFT code. That relaxed the cell's atoms again at its volume, to 0.003 eV/Å, and found its force constants by perturbation theory, at 500 eV and Γ. They were interpolated to 4×4×4 wavevectors, with the long-ranged forces of the Born charges. A mode's diffusivity sums its couplings to the others by the heat flux, and we gave that sum's delta function a Gaussian's standard deviation of 0.99 meV, which is four spacings of the lower half of the modes. The modes have Bose–Einstein statistics, and the structure is frozen at every temperature. Anharmonicity, the long free paths of sound waves, any electrons' heat and a film's interfaces are left out.", "known_error": "It usually reads low, and it failed its check on films. For about 55 bulk oxide glasses at room temperature, it gave a median 0.8 of the measured value, and 0.65 to 1.1 for eight in ten. About a quarter of those were measured as diffusivities, which we multiplied by our own heat capacities. For 19 oxide and nitride films the median was 0.8 too, but that range was 0.5 to 1.6, and it predicted the changes between one laboratory's films no better than assuming none. In–Zn and In–Ga–Zn oxides read 0.45 to 0.75, and no oxide of Hf or Zr could be checked. Other temperatures are nearly unchecked, and the cold values can be much lower still, as Si₃N₄'s was at 100 K.", "at_300_k_w_per_m_k": 0.824, "along_x_y_and_z_at_300_k_w_per_m_k": [0.84, 0.826, 0.807], "by_temperature_w_per_m_k": {"100 K": 0.444, "150 K": 0.593, "200 K": 0.699, "250 K": 0.773, "300 K": 0.824, "400 K": 0.886, "500 K": 0.92, "600 K": 0.939}}, "dielectric_response": {"method": "Perturbation theory in r²SCAN+rVV10 by our DFT code, on a shifted 2×2×2 mesh, with the ions' part from the harmonic modes at Γ. One soft mode can dominate that part in a cell.", "known_error": "These weren't themselves checked against measurements. In 356 oxide cells both constants were a median 2% above those of a method in VASP, whose static constant erred by about 25% against measured oxides. That one was 1.6 to 1.8 times too high for five of nine films with much La or Zr, and only 0.4 to 0.6 of the four highest measured constants, those of Nb₂O₅, SrTa₂O₆, LaLuO₃ and a bismuth borate.", "electronic_dielectric_constant": 4.37, "static_dielectric_constant": 19.6, "mean_born_charges_e": {"Ga": 2.97, "Hf": 4.87, "In": 3.31, "O": -2.26, "Zn": 2.23}}, "run_times": ["r²SCAN+rVV10 relaxation, perturbation theory with a field and Allen–Feldman sums in our DFT code (102 atoms): 824 s on 16 vCPUs (AMD EPYC)."]}